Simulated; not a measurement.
{"formula": "Ba2NdCu2NbO8", "space_group": "P4/mmm", "property": "effective masses", "method": {"name": "r²SCAN without spin–orbit coupling or phonons, as the bare bands' conductivity masses, averaged over each edge's carriers at 300 K", "program": "Our DFT code and BoltzTraP2 26.3.1", "known_error": "We have no test on magnets, whose masses depend strongly on the functional."}, "notes": ["A carrier's mass is the harmonic mean over directions.", "The distance to the next band is the least at one k-point, among the states within 0.1 eV of the edge.", "Real 4f levels, which are left out, can lie within the gap, and then take the place of a band edge.", "The moments are held in their order, which a real crystal may have lost at 300 K. Another order, even of nearly the same energy, can halve or double a heavy mass.", "Values are capped at 50 mₑ. A heavier mass is only rough, and the interpolation's noise can make it far too light.", "The remaining notes are on the crystal's structure and ground state.", "Nd is calculated as trivalent, with its 4f electrons held in the core, so their moment and levels are left out. Its PAW file is pslibrary's, regenerated with an added f projector that was set by agreement with VASP.", "r²SCAN can choose the wrong magnetic order, or give one to a crystal that really has none."], "caution": "Some of these results are doubtful; see the notes after them.", "structure": {"cell": {"a": 3.962, "c": 11.982}, "sites": [["Ba", "2g", 0, 0, 0.3049], ["Nd", "1a", 0, 0, 0], ["Cu", "2h", 0.5, 0.5, 0.1406], ["Nb", "1d", 0.5, 0.5, 0.5], ["O", "2e", 0, 0.5, 0.5], ["O", "2h", 0.5, 0.5, 0.3363], ["O", "4i", 0, 0.5, 0.1268]], "relaxed_in": "r²SCAN", "starting_structure": "a calculated one from the Materials Project"}, "values": {"electron_mass_mₑ": 0.98, "electron_masses_by_direction_mₑ": {"in the ab plane": 0.71, "along c": 4.3}, "electron_density_of_states_mass_mₑ": 1.7, "effective_density_of_conduction_states_at_300_K_per_cm3": 5.7e+19, "distance_to_the_next_conduction_band_of_its_spin_eV": 0.0, "hole_mass_mₑ": 0.65, "hole_masses_by_direction_mₑ": {"in the ab plane": 0.44, "along c": "over 50"}, "hole_density_of_states_mass_mₑ": 3.4, "effective_density_of_valence_states_at_300_K_per_cm3": 1.5e+20, "distance_to_the_next_valence_band_of_its_spin_eV": 0.0}, "ground_state": {"method": "r²SCAN", "program": "our DFT code", "energy_above_hull_meV_per_atom": 0, "magnetic_order_without_4f_moments": "antiferromagnetic"}, "notes_on_the_results": {"notes": ["Two bands of one spin meet at the conduction bottom.", "Holes: 0.44 mₑ in the ab plane and over 62 along c, with a harmonic mean of 0.65. Their density-of-states mass, with all bands and valleys, is 3.36 mₑ. At the edge's own wavevector, the next band of its spin lies 0.02 eV lower. Among the states within 0.1 eV of the edge, that vertical distance falls to zero.", "The gap of these bands, 0.50 eV, is well under HSE06's, 2.30, but HSE06 can overstate the gaps of such compounds, so either may be the nearer.", "The magnetic cell is twice as large as the crystal's primitive cell. That folds the bands, so the next band can be the same one, brought from another wavevector.", "The remaining notes are on the crystal's structure and ground state.", "Without a U, the gap in r²SCAN of a compound with moments on an open d shell can be several times too narrow."]}, "run_times": {"this_property": ["Our DFT code, r²SCAN single point with band energies, 7 runs (28 atoms, 100 k-points, spin-polarised): from 19 s (bands at 1 k-point) to 81 s (bands at 320 k-points) on 16 vCPUs (AMD EPYC), summing to 6.8 min.", "BoltzTraP2, band interpolation and Boltzmann transport (28 atoms, 12 bands, 603 irreducible k-points): 11 s on 4 vCPUs (AMD EPYC).", "Together these used 1.8 vCPU-hours."]}}